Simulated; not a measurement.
{"formula": "BaWO4", "space_group": "I4_1/a", "property": "relaxed structure and ground state", "method": {"name": "r²SCAN0", "program": "dft", "in_general": "The crystal is relaxed with density functional theory in a plane-wave PAW code, using r²SCAN0, a hybrid of r²SCAN with a quarter of exact exchange, with spin. DFT starts from a learned potential's guess (PET-MAD or PET-OMat) where that lies near the starting structure, and from the starting structure too where the guess goes far. A few collinear magnetic orders are tried wherever a moment survives, and the relaxation keeps the starting symmetry unless such an order lowers it. All this is at 0 K, for perfectly ordered crystals, without zero-point energy, spin–orbit coupling, a Hubbard U or long-range dispersion forces. Here r²SCAN relaxes each crystal first and searches its magnetic orders. r²SCAN0 then relaxes it again on a coarser k-mesh, and its energy is corrected to the usual mesh by the change that r²SCAN shows between the two. In HSE06, where we tested it, that leaves an error of about 2 meV per atom in an insulator, and up to 20 in a metal. Where both functionals give a crystal no moments and a gap of over 0.15 eV, and r²SCAN shows that the coarser mesh displaces its structure, that is corrected in the same way."}, "values": {"volume_Å3_per_atom": 16.64, "density_g_per_cm3": 6.41, "formation_energy_eV_per_atom": -2.829, "band_gap_eV": 7.56, "least_direct_gap_eV": 7.63, "magnetic_order": "none"}, "structure": {"origin_choice": 2, "cell": {"a": 5.628, "c": 12.608}, "sites": [["Ba", "4a", 0, 0.25, 0.125], ["W", "4b", 0, 0.25, 0.625], ["O", "16f", 0.1247, 0.021, 0.7034]], "relaxed_in": "r²SCAN0", "starting_structure": "a calculated one from the Materials Project", "before_relaxation": {"space_group": "I4_1/a", "origin_choice": 2, "cell": {"a": 5.667, "c": 12.739}, "sites": [["Ba", "4a", 0, 0.25, 0.125], ["W", "4b", 0, 0.25, 0.625], ["O", "16f", 0.1255, 0.0193, 0.7036]]}}, "notes_on_the_results": {"notes": ["Relaxed BaWO₄: space group I4_1/a, 12 atoms in the primitive cell, 16.64 Å³ per atom, 6.41 g/cm³", "Neighbours: Ba has 8 O (4 at 2.74 and 4 at 2.79 Å) [BaO₈ triangular dodecahedron]. W has 4 O at 1.77 Å [WO₄ tetrahedron]. O has 1 W at 1.77 Å and 2 Ba at 2.74 and 2.79 Å. The shortest Ba–W distance is 3.98 Å.", "Formation energy: −2.829 eV per atom, from bcc Ba (space group Im-3m), bcc W (space group Im-3m) and O₂ molecules.", "Magnetism: no moments.", "r²SCAN had relaxed the crystal to 16.84 Å³ per atom.", "Band gap (r²SCAN0): 7.56 eV, indirect, from Γ to the zone-boundary point k = (0, 0, 1). The least direct gap is 7.63 eV, at Γ. On this structure r²SCAN's gap is 5.38 eV, and its least direct gap is 5.43 eV. Here k is in the reciprocal axes of the conventional cell."]}, "run_times": {"this_calculation": ["r²SCAN single point, 2 runs (12 atoms): 15 s (4×4×4 k-mesh, spin-polarised) and 16 s (200 k-points) on 16 vCPUs (Intel Xeon).", "r²SCAN single point, 2 runs (12 atoms): 2 s (16 k-points) and 6 s (200 k-points) on 4 vCPUs (AMD EPYC).", "r²SCAN relaxation (12 atoms, 4×4×4 k-mesh, 4 steps): 15 s on 4 vCPUs (Intel Xeon 6975P-C).", "r²SCAN0 relaxation (12 atoms, 16 k-points, 5 steps): 43 s on 16 vCPUs (Intel Xeon).", "r²SCAN single point with band energies, 2 runs (12 atoms, 4×4×4 k-mesh): 4 s (bands at 6 k-points) and 23 s (bands at 44 k-points) on 4 vCPUs.", "r²SCAN0 single point with band energies (12 atoms, 32 k-points, bands at 3 k-points): 73 s on 16 vCPUs (AMD EPYC).", "Together these used 43 vCPU-minutes."]}}